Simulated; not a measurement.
{"formula": "PbEuZr2O6", "space_group": "Imm2", "property": "magnetocrystalline anisotropy and orbital moments", "method": {"name": "r²SCAN with spin–orbit coupling, by second variation with a local stand-in for r²SCAN's exchange–correlation kernel in the spins' response", "program": "dft", "known_error": "On insulators of Gd and Eu in our tests, the results that passed our checks missed the measured anisotropy by up to 0.4 meV for each such atom."}, "notes": ["The finest k-mesh has 1,000 points, with 86 empty bands and a smearing of 0.05 eV.", "The remaining notes are on the crystal's structure and ground state.", "r²SCAN can make the volume of a compound of divalent Eu 5% too small.", "Going by its formulas, the lowest mixture of competing phases holds more trivalent Eu than the crystal does. r²SCAN binds that ion too weakly, and so puts the crystal too low against that mixture, by up to about 40 meV per atom.", "r²SCAN puts europium's filled 4f states too high, so the real gap may be much wider than r²SCAN's.", "With spin–orbit coupling a gap in r²SCAN is usually too narrow, so it needn't be nearer the real one than the gap without.", "r²SCAN can choose the wrong magnetic order, or give one to a crystal that really has none."], "caution": "Some of these results are doubtful; see the notes after them.", "values": {"anisotropy_constant_MJ_per_m3": null}, "structure": {"cell": {"a": 5.831, "b": 8.163, "c": 5.869}, "sites": [["Pb", "2a", 0, 0, 0], ["Eu", "2b", 0, 0.5, 0.036], ["Zr", "4d", 0, 0.251, 0.5214], ["O", "2a", 0, 0, 0.448], ["O", "2b", 0, 0.5, 0.616], ["O", "8e", 0.248, 0.2991, 0.2708]], "relaxed_in": "r²SCAN", "starting_structure": "a calculated one, made by putting other elements into a structure from the Materials Project or the Crystallography Open Database and relaxing it with the learned potential PET-OMat"}, "ground_state": {"method": "r²SCAN", "program": "dft", "energy_above_hull_meV_per_atom": 52, "magnetic_order": "ferromagnetic"}, "notes_on_the_results": {"notes": ["None of the figures below is given as a value, since in r²SCAN Eu's f shell has an orbital moment of 0.16 μB against its spin, so it isn't just half filled, and semilocal functionals misjudge f levels that lie so near the Fermi level.", "Spin–orbit coupling is added to the collinear state by second variation. In r²SCAN the spin moments within atomic spheres are Eu 6.69 μB. The net spin moment gives μ₀M = 0.58 T. Without spin–orbit coupling, and on a rough k-mesh, the gap is about 0.3 eV.", "The easiest direction comes out as b. Spins along a cost 0.051 meV per magnetic atom more, and along c, the hardest, 0.317. The barrier between the first two is K = 0.058 MJ/m³, to within about 0.213 from the k-points and their smearing.", "Orbital moments within atomic spheres, in second variation, with the spins along b and then along a, and positive where parallel to the atom's spin: Eu −0.163 and −0.158 μB.", "Nor is the anisotropy settled, since in the self-consistent runs with spin–orbit coupling it has next to no gap."]}, "run_times": {"this_property": ["r²SCAN single point with force-theorem magnetic anisotropy (10 atoms, 5×5×5 k-mesh, spin-polarised): 2.6 min on 4 vCPUs (Intel Xeon).", "r²SCAN single point with force-theorem magnetic anisotropy (10 atoms, 5×5×5 k-mesh, 10×10×10 k-mesh for the non-self-consistent bands, spin-polarised): 1.8 min on 16 vCPUs (Intel Xeon).", "pymatgen, Ewald sums of magnetic dipoles: 1 s on 4 vCPUs (AMD EPYC).", "r²SCAN+SOC single point (10 atoms, 10×10×10 k-mesh): 6.2 min on 16 vCPUs (Intel Xeon).", "Together these used 2.3 vCPU-hours."]}}